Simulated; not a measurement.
{"formula": "K2HgCl4·H2O", "space_group": "Pbam", "property": "lattice thermal conductivity", "of": {"temperature_K": 600}, "method": {"name": "the phonons' Boltzmann equation with three-phonon, four-phonon and isotope scattering, and wave-like tunnelling between branches, on forces from r²SCAN", "program": "The DFT code, phono3py 4.13 and FourPhonon 1.3, with our own scripts for the force constants", "known_error": "In our tests near 300 K, some in PBEsol, crystals that were too anharmonic for this method or had imaginary modes came out at 0.3 to 4 times the measured value."}, "notes": ["Wavevectors q are in the reciprocal axes of the conventional cell.", "The values leave out spin–orbit coupling.", "The remaining notes are on the crystal's structure and ground state.", "The gap in r²SCAN is typically 20 to 30% too narrow, by our tests."], "caution": "Some of these results are doubtful; see the notes after them.", "structure": {"cell": {"a": 8.25, "b": 11.718, "c": 8.847}, "sites": [["K", "4g", 0.0807, 0.3436, 0], ["K", "4h", 0.1028, 0.3068, 0.5], ["Hg", "4e", 0, 0, 0.2304], ["O", "4f", 0, 0.5, 0.2317], ["H", "8i", 0.0879, 0.5232, 0.2983], ["Cl", "4g", 0.2041, 0.0764, 0], ["Cl", "4h", 0.2494, 0.0602, 0.5], ["Cl", "8i", 0.1189, 0.8119, 0.2527]], "relaxed_in": "r²SCAN", "starting_structure": "a measured one from the Crystallography Open Database"}, "values": {"conductivity_W_per_m_K": null}, "ground_state": {"method": "r²SCAN", "program": "dft", "energy_above_hull_meV_per_atom": 0, "magnetic_order": "none"}, "notes_on_the_results": {"notes": ["The conductivity isn't settled, since in displacements as large as thermal motion's at 600 K the cubic forces are 37.1% of the harmonic ones, and we trust force constants of the lattice at rest only up to 30%. The fitted force constants give no imaginary phonon.", "Its phonons' widths are on average 54.7% of their frequencies, counting none as over 100%, where we trust this perturbation theory only up to 8%. Without four-phonon scattering, whose calculated rates are unsure once they are so high, the mean width would be 15.9%. The solution itself came to 0.72 W/(m K), as a mean over directions. That and the figures below may be far off, and count as no values. In our tests, crystals that were too anharmonic mostly came out at 0.4 to 0.9 times their measured conductivities, but CuI at 4 times. The force constants were fitted to the forces in 36 randomly displaced supercells, with Born charges found by perturbation theory with r²SCAN.", "By direction, the solution came to 1.03 W/(m K) along a, 0.39 along b and 0.73 along c.", "The heat capacity is 1.72 MJ/(m³ K). In displacements as large as classical thermal motion's, the cubic forces are 37% of the harmonic ones. The strongest bonds set that figure, which says little of a loosely held atom. Over all the modes, most of which carry little heat, the phonons' widths are on average 54.7% of their frequencies, and would be 15.9% without four-phonon scattering. Four-phonon collisions make 59% of the scattering of those that carry the heat.", "Half of the heat is carried by phonons below 27 cm⁻¹, and nine tenths below 122, in a spectrum that reaches 3627 and whose widest gap runs from 1627 to 3544. Half is carried by free paths of over 0.71 nm, in modes that hold 0.76% of the heat capacity. Half is carried by phonons that are faster than 1.1 km/s, and half by those that live longer than 0.70 ps. These medians follow whichever modes still carry the heat, so more scattering can raise them. Those figures are of the mean over directions. In the worst one, half of the heat is carried by modes that hold 0.15% of the heat capacity, and the carriers' velocities have a median component that way of 1.2 km/s, and their lifetimes a median of 1.1 ps. In the best, those are 0.46%, 0.80 km/s and 0.53 ps.", "By frequency, in steps of 20 cm⁻¹ from zero, the shares of the heat are 39, 28, 6, 4, 7, 5, 3 and 3%, with 5% above 160. By branch, counted from the lowest at each wavevector, the first 6 carry 11, 21, 15, 2, 4 and 6%, and the other 114 together 41%.", "These are the 8 modes with the largest shares of the heat on this mesh of 125 wavevectors, each with its number of equivalent wavevectors, its frequency, speed and lifetime, and their joint share: branch 3 at q = (0, 1/5, 0), ×2, 18 cm⁻¹, 3.0 km/s, 3.1 ps, 7.9%; branch 2 at q = (0, 1/5, 0), ×2, 9 cm⁻¹, 1.6 km/s, 8.0 ps, 6.3%; branch 2 at q = (1/5, 0, 0), ×2, 14 cm⁻¹, 1.6 km/s, 3.0 ps, 3.7%; branch 2 at q = (1/5, 1/5, 0), ×4, 17 cm⁻¹, 1.6 km/s, 1.8 ps, 3.5%; branch 6 at q = (1/5, 1/5, 0), ×4, 27 cm⁻¹, 2.3 km/s, 0.76 ps, 3.1%; branch 3 at q = (0, 0, 1/5), ×2, 19 cm⁻¹, 2.1 km/s, 1.6 ps, 3.0%; branch 1 at q = (1/5, 0, 1/5), ×4, 15 cm⁻¹, 1.2 km/s, 2.4 ps, 2.8%; branch 2 at q = (1/5, 1/5, 1/5), ×8, 20 cm⁻¹, 1.3 km/s, 0.96 ps, 2.0%. The modes nearest Γ also stand for the longer waves that the mesh misses, so their shares, and those of the lowest frequencies, depend on the mesh. The four-phonon rates are sampled at random, so the lifetime and share of a mode that is scattered mostly that way can be far off.", "It would be 11% higher without four-phonon scattering, the same with one isotope of each element, and the same by relaxation times, which treat every collision as resisting the flow. Tunnelling between modes gives 95% of it, or 0.68 W/(m K), which is left out of the shares of the heat above. In grains of 100 nm, whose walls scatter every phonon, it is 0.72 W/(m K), or 100% as much. That includes 0.68 W/(m K) of tunnelling, which was calculated again with the walls' scattering added to the modes' widths. Of the heat in those grains, tunnelling aside, half is carried below 27 cm⁻¹ and nine tenths below 124, and the lowest three branches carry 45%. With tunnelling, the conductivity within such a grain is 1.03 W/(m K) along a, 0.39 along b and 0.73 along c. Tunnelling isn't calculated again for the mean values without four-phonon scattering and with one isotope of each element, but is held at 0.68 W/(m K).", "By the fitted force constants, the lowest optical mode at Γ is 19 cm⁻¹, moving the atoms mostly along c, with 96% of its kinetic energy on Hg; and the lowest mode of the waves that double the cell, at q = (1/2, 0, 0), is 14 cm⁻¹, moving the atoms mostly along c, with 92% of its kinetic energy on Hg. Under 40 cm⁻¹ the fit can be off by tens of cm⁻¹, and can hide a weak instability. A mode can be low because its atoms are heavy, so these shares needn't show which atom is held most loosely.", "At 600 K its phonons are strongly damped. Heat then also shifts their frequencies, which is left out, and can change the value by a third or more. The widths and the four-phonon share may be too high, and the conductivity too low, since the crystal has stiff bonds, with phonons up to 3627 cm⁻¹, and where such bonds swing, as in a molecular ion, this method can overstate four-phonon scattering. Hydrogen's zero-point motion is large, and its effect on the force constants is left out. In our test, r²SCAN gave LiH 1.5 times its measured conductivity, and NaH 3 times a pressed pellet's.", "A separate calculation of its harmonic spectrum, by frozen waves, found no imaginary mode at its own wavevectors."]}, "run_times": {"this_property": ["Drawing of randomly displaced supercells: 3 s on 4 vCPUs (AMD EPYC).", "r²SCAN single point, 40 runs: from 7 s (120 atoms, 1 k-point) to 63 s (160 atoms, 2 k-points) on 16 vCPUs, summing to 13 min.", "r²SCAN DFPT permittivity and Born charges with their ground state (40 atoms, 18 k-points, further k-points of its own for the field's response): 68 s on 16 vCPUs (Intel Xeon).", "phono3py and FourPhonon, phonon Boltzmann transport with three-phonon scattering and randomly sampled four-phonon processes, after a fit of force constants to given forces (40 atoms, 125 three-phonon q-points): 8.4 min on 16 vCPUs (Intel Xeon).", "Together these used 6.0 vCPU-hours."]}}